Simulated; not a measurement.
{"formula": "ThIn3", "space_group": "Pm-3m", "property": "surface energy and work function", "of": {"face": "(1 0 0)", "terminations": ["ThIn, with 2 In at 2.36 Å beneath it as cut", "2 In, with ThIn at 2.36 Å beneath it as cut"]}, "method": {"name": "r²SCAN on a slab", "program": "dft", "known_error": "In our r²SCAN tests, work functions were 0.2 eV too low on average and up to 0.7 (37 faces of 16 crystals), and five elements' mean surface energies within 21% of measurement; compounds' are untested."}, "notes": ["The surface stress is rough: in our test on one face of a metal, it went from 0.8 to 1.9 N/m with the mesh and the thickness.", "The cut breaks 17.9 In–In (3.34 Å) and 17.9 Th–In (3.34 Å) bonds per nm², for the two new faces together.", "The slab's two sides differ, so its energy and stress are their means, and any pair of numbers is in the order of the terminations.", "The slab is bare and stoichiometric. A learned potential (PET-OMat) chose its cut and starting positions, from which r²SCAN relaxed it, with its middle held. A reconstruction may have been missed, and no other thickness was tried.", "The values leave out spin–orbit coupling."], "structure": {"cell": {"a": 4.724}, "sites": [["Th", "1a", 0, 0, 0], ["In", "3c", 0, 0.5, 0.5]], "relaxed_in": "r²SCAN", "starting_structure": "a calculated one from the Materials Project", "slab": {"atoms": 12, "thickness_A": 14.2, "surface_cell": {"a": 4.72, "b": 4.72, "gamma": 90.0}}}, "values": {"mean_surface_energy_J_per_m2": 1.03, "work_function_eV": [3.33, 4.12], "mean_tensile_surface_stress_averaged_over_directions_N_per_m": 1.4, "outer_atoms_move_out_from_slab_middle_A": [{"Th": -0.15, "In": 0.06}, {"In": 0.04}]}, "ground_state": {"method": "r²SCAN", "program": "dft", "energy_above_hull_meV_per_atom": 0, "magnetic_order": "none"}, "run_times": {"this_property": ["The learned potential PET-OMat, first guess at the structure, which DFT may not use (4 atoms): 7 s on 4 vCPUs (AMD EPYC).", "The learned potential PET-OMat, screening and relaxations of candidate slabs, 3 runs (at most 112 atoms): from 28 s (1 face) to 92 s (9 faces) on 16 vCPUs (AMD EPYC), summing to 2.6 min.", "r²SCAN relaxation in a fixed cell, 4 runs (cell with vacuum): from 19 s (24 atoms, 36 k-points, 5 steps) to 64 s (20 atoms, 48 k-points, 5 steps) on 16 vCPUs (AMD EPYC), summing to 2.7 min.", "r²SCAN single point, 3 runs (cell with vacuum): from 14 s (24 atoms, 81 k-points) to 46 s (40 atoms, 54 k-points) on 16 vCPUs (AMD EPYC), summing to 96 s.", "r²SCAN single point, 5 runs: from 17 s (4 atoms, 2,016 k-points) to 67 s (8 atoms, 1,080 k-points) on 4 vCPUs (AMD EPYC), summing to 3.3 min.", "Together these used 2.1 vCPU-hours.", "These runs were for 4 cuts of its faces together."]}}